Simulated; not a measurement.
{"formula": "VN3S2Br2", "space_group": "P-1", "property": "spin–orbit splittings at the band edges", "method": {"name": "r²SCAN with spin–orbit coupling", "program": "dft", "known_error": "In our tests on 11 semiconductors with no atom heavier than tellurium, r²SCAN's split-off energies were typically 5% under the measured ones (in Carrier and Wei, arXiv:cond-mat/0403409), while its gaps are usually too narrow, and its spin splittings have had only one test against measurement (Sakano et al., arXiv:1205.3005)."}, "notes": ["The bands, and so the gap, were made self-consistent with spin–orbit coupling, with no atom moved.", "The crystal has an inversion, which with time reversal keeps every level twofold, so no band's spins are split.", "Coordinates of k are in the reciprocal axes of the conventional cell."], "caution": "The crystal's structure or ground state is in some doubt; see the notes after the results.", "values": {"r²SCAN_gap_without_the_coupling_eV": 0.79, "r²SCAN_gap_with_the_coupling_eV": 0.79, "valence_top_at": "near k = (0.25, 0.52, 0.21)", "conduction_bottom_at": "near k = (0.58, 0.37, 0.17)", "valence_spin_splitting_meV": 0, "valence_spin_splitting_coefficient_α_eV_Å": 0, "conduction_spin_splitting_meV": 0, "conduction_spin_splitting_coefficient_α_eV_Å": 0}, "structure": {"cell": {"a": 5.922, "b": 7.405, "c": 7.967, "alpha": 89.14, "beta": 80.05, "gamma": 71.31}, "sites": [["V", "2i", 0.2425, 0.4891, 0.3634], ["N", "2i", 0.0553, 0.1491, 0.8671], ["N", "2i", 0.0751, 0.3762, 0.61], ["N", "2i", 0.3426, 0.5953, 0.1852], ["S", "2i", 0.2216, 0.2052, 0.7124], ["S", "2i", 0.2298, 0.7609, 0.0669], ["Br", "2i", 0.2676, 0.1939, 0.2255], ["Br", "2i", 0.3284, 0.7177, 0.5638]], "relaxed_in": "r²SCAN+rVV10", "starting_structure": "a calculated one from the Materials Project"}, "ground_state": {"method": "r²SCAN+rVV10", "program": "dft", "energy_above_hull_meV_per_atom": 321, "magnetic_order": "none"}, "notes_on_the_results": {"notes": ["Without the coupling, neither edge is a threefold level that lies clear of the other bands, so no split-off energy is given.", "The remaining notes are on the crystal's structure and ground state.", "At its size, the gap in r²SCAN+rVV10 is typically 20 to 40% too narrow, by our tests, and can be under half the real one."]}, "run_times": {"this_property": ["r²SCAN single point (16 atoms, 36 k-points): 12 s on 4 vCPUs (AMD EPYC).", "r²SCAN single point (16 atoms, 140 k-points): 12 s on 16 vCPUs (AMD EPYC).", "r²SCAN single point with band energies, 2 runs (16 atoms, 80 k-points): 10 s (bands at 68 k-points) and 16 s (bands at 240 k-points) on 16 vCPUs (AMD EPYC).", "r²SCAN+SOC single point with band energies (16 atoms, 48 k-points, with a search for the band edges over many further k-points): 16 s on 16 vCPUs (AMD EPYC).", "Together these used 15 vCPU-minutes."]}}